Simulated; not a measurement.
{"formula": "ZrPt", "space_group": "Cmcm", "property": "barrier to an atom's migration", "of": {"atom": "Pt", "mechanism": "vacancy", "path": "the easiest"}, "method": {"name": "r²SCAN in a supercell, on paths from nudged elastic bands in the learned potential PET-MAD", "program": "The DFT code, with UPET 0.3.1 and ASE 3.30 for the paths", "known_error": ""}, "notes": ["The barrier is the least energy, above the lowest form of one isolated vacancy, at which the hops that were found join into an endless path. The energy to make the vacancy, its binding to other defects, and zero-point motion are left out.", "The supercell has 48 atoms and repeats every 10.3 Å, with the crystal's lattice held. The vacancy is neutral, since the crystal is a metal.", "The potential's own figures and the size corrections come from structures that the learned potential PET-MAD relaxed and DFT didn't. The potential was trained on r²SCAN.", "Only hops between Pt's own sites were tried, though in an alloy a path through another element's may be lower.", "Each energy has its own size correction, for the strain between the defect and its periodic copies, which the potential finds in a cell of 288 atoms.", "The search follows a limited number of forms and hops, and can miss a lower path.", "Fixed settings of the search for hops, unless a run says otherwise: BFGS relaxes the defect's forms to 0.015 eV/Å or for 150 steps, whichever comes first. Each hop is first relaxed halfway along, in up to 5 of the roomiest ways past the atoms in between. Only hops that may bear on a barrier, and a few more, get a band, by one of those ways. Another way gets one only if its middle lies below that band's top, so a lower way can be missed. A band starts with 5 to 9 images between its ends, and has springs of 1 eV/Å² and the improved tangent. FIRE moves it to 0.3 eV/Å or for 25 steps, and then, with its top image climbing and looser limits for the others, to 0.04 eV/Å or for 80 steps. A band that passes a resting place is split there. A top image that hasn't settled is then moved on its own, by BFGS. A hop is given up if its ends relax to other places, if over 0.12 eV/Å is left on its top image, or if an atom jumps over 2.2 Å between images. In a larger cell BFGS relaxes each form and saddle to 0.01 eV/Å or for 110 steps, with a saddle kept from moving along its unstable mode, or along its band if none is found. It counts as lost there if its fastest atom's distance to one of its 4 nearest neighbours changes by over 0.3 Å. Any band still running 120 minutes into the search is stopped, and so is any relaxation at 180 minutes.", "Fixed settings of the denser bands in PET-MAD: up to 12 hops that still have no saddle, and may decide the easiest path or the barrier that was asked for, get such bands from two starts, and keep the lower. Those have 7 to 35 images between their ends, whatever number the run has set, and springs of 5 eV/Å². FIRE moves them whole for up to 250 steps, and only then do their top images climb, by BFGS. They are given up 220 minutes into the search, and in this potential the search's other two limits on time are 180 minutes longer than usual.", "Fixed settings of DFT's correction of a hop: it takes up to 10 quasi-Newton steps, which start from the potential's force constants and move no atom over 0.2 Å. They end once the next is predicted to change the energy by under 0.02 eV, or 0.06 after the last that is allowed, and that change is added. A saddle whose first forces reach 0.15 eV/Å (rms) is also tested by a step off it, if any step is left.", "The values leave out spin–orbit coupling."], "values": {"barrier_eV": 1.8, "path_crosses_the_crystal": "along c", "hops_calculated_in_DFT": [{"between": "two Pt sites", "length_Å": 2.87, "direction": "in the bc plane", "saddle_above_the_lowest_form_eV": 1.8}], "neighbours_of_the_moving_atom": {"at_the_limiting_saddle": "4 Zr at 2.66 Å and 2 Pt at 3.11 Å", "nearest_other_atom_there": "Pt at 3.87 Å", "nearest_Zr_there_had_they_not_moved": "2.50 Å", "nearest_Zr_when_it_is_on_its_lattice_site": "7 at 2.77 to 2.98 Å"}, "size_correction_in_the_barrier_eV": 0.02, "by_the_learned_potential_alone": {"barrier_eV": 1.37, "energies_along_the_limiting_hop_without_size_correction_eV": [0.0, 0.02, 0.49, 1.36, 0.54, 0.03, 0.01], "limiting_hop_bows_by_Å": 0.0}}, "structure": {"cell": {"a": 3.441, "b": 10.397, "c": 4.28}, "sites": [["Zr", "4c", 0, 0.1411, 0.25], ["Pt", "4c", 0, 0.4077, 0.25]], "relaxed_in": "r²SCAN", "starting_structure": "a calculated one from the Materials Project"}, "ground_state": {"method": "r²SCAN", "program": "dft", "energy_above_hull_meV_per_atom": 0, "magnetic_order": "none"}, "notes_on_the_results": {"notes": ["On the potential's vacancy and saddle, r²SCAN found forces of 0.10 eV/Å (rms). Relaxing them in r²SCAN moved atoms by up to 0.07 Å. That took 1 step for the vacancy and 1 step for the saddle.", "Of 7 candidate hops, the potential has a finished band for 4. With no correction for the cell's size, it has the limiting hop's top at 1.36 eV. The lowest hops that this calculation left to the potential are one of 3.44 Å along a, with its top at 1.78 eV; one of 4.28 Å, at 2.67 eV; one of 4.28 Å along c, at 3.42 eV. Those with no finished band include one of 5.49 Å along ⟨101⟩, whose roughly relaxed middle lies at 4.00 eV.", "By the potential alone, on structures that it relaxed and with its size corrections, joining hops into one network in the ac plane takes 0.44 eV more than its own easiest path.", "Joining hops into one network in all three directions takes 3.39 eV, by a calculation that rests partly on structures which only the potential relaxed.", "In the supercell the potential has 1.36 eV for the saddle that limits its own easiest path, and on the same structures, with no atom moved, a second potential, PET-OMat, has 1.56 eV."]}, "run_times": {"this_property": ["The learned potential PET-MAD, relaxations and nudged elastic bands for a vacancy's hops, then single points of the smaller cell in PET-OMat (47 atoms, at least 4 paths, minima and saddles relaxed again with 287 atoms): 3.8 min on 16 vCPUs (AMD EPYC).", "The learned potential PET-MAD, finite-difference Hessian to precondition DFT's steps, 2 runs (47 atoms): 37 to 41 s each on 4 vCPUs (AMD EPYC).", "r²SCAN single point, 4 runs (47 atoms, 72 k-points): 34 to 56 s each on 16 vCPUs, summing to 3.0 min.", "Together these used 1.9 vCPU-hours."]}}